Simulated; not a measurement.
{"formula": "Cs5KF6", "space_group": "C2/m", "property": "Bader charges", "method": {"name": "r²SCAN, with Bader's analysis of the density", "program": "our DFT code", "known_error": "In our tests on over 100 crystals, our DFT code's and VASP's mean charges of an element differed by 0.01 e in the median, and by about 0.3 e at most, in perchlorates, where our DFT code's match a calculation with all the electrons."}, "notes": ["A Bader charge is not an oxidation state: in a salt it's usually smaller, and in an alloy it also counts how the atoms share the space.", "Our own script averages the atoms' charges, and gives any maximum of the density on a bond between two like atoms of a non-metal or metalloid to those atoms.", "The remaining notes are on the crystal's structure and ground state.", "The gap of a halide in r²SCAN is typically 25 to 35% too narrow, by our tests."], "structure": {"cell": {"a": 7.238, "b": 12.529, "c": 7.219, "beta": 109.55}, "sites": [["Cs", "2a", 0, 0, 0], ["Cs", "4g", 0, 0.3326, 0], ["Cs", "4h", 0, 0.1665, 0.5], ["K", "2d", 0, 0.5, 0.5], ["F", "4i", 0.269, 0, 0.7399], ["F", "8j", 0.2346, 0.3446, 0.7378]], "relaxed_in": "r²SCAN", "starting_structure": "a calculated one from the Alexandria database"}, "values": {"mean_charges_e": {"Cs": 0.89, "K": 0.89, "F": -0.89}, "mean_basin_volumes_Å3": {"Cs": 35.5, "K": 21.2, "F": 18.3}}, "ground_state": {"method": "r²SCAN", "program": "our DFT code", "energy_above_hull_meV_per_atom": 14, "magnetic_order": "none"}, "run_times": {"this_property": ["Our DFT code, r²SCAN single point with Bader charges (12 atoms, 5×5×5 k-mesh): 49 s on 4 vCPUs (Intel Xeon)."]}}